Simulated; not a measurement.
{"formula": "SrCaTe2", "space_group": "P6_3/mmc", "property": "Bader charges", "method": {"name": "r²SCAN+rVV10, with Bader's analysis of the density", "program": "our DFT code", "known_error": "In our tests on over 100 crystals, our DFT code's and VASP's mean charges of an element differed by 0.01 e in the median, and by about 0.3 e at most, in perchlorates, where our DFT code's match a calculation with all the electrons."}, "notes": ["A Bader charge is not an oxidation state: in a salt it's usually smaller, and in an alloy it also counts how the atoms share the space.", "Our own script averages the atoms' charges, and gives any maximum of the density on a bond between two like atoms of a non-metal or metalloid to those atoms.", "The values leave out spin–orbit coupling.", "The remaining notes are on the crystal's structure and ground state.", "The gap in r²SCAN+rVV10 is typically 20 to 30% too narrow, by our tests.", "With spin–orbit coupling a gap in r²SCAN+rVV10 is usually too narrow, so it needn't be nearer the real one than the gap without."], "caution": "The crystal's structure or ground state is in some doubt; see the notes after the results.", "values": {"mean_charges_e": {"Sr": 1.47, "Ca": 1.48, "Te": -1.48}, "mean_basin_volumes_Å3": {"Sr": 21.4, "Ca": 14.9, "Te": 51.0}}, "structure": {"cell": {"a": 4.539, "c": 15.495}, "sites": [["Sr", "2c", "1/3", "2/3", 0.25], ["Ca", "2a", 0, 0, 0], ["Te", "4f", "1/3", "2/3", 0.6166]], "relaxed_in": "r²SCAN+rVV10", "starting_structure": "a calculated one from the Alexandria database"}, "ground_state": {"method": "r²SCAN+rVV10", "program": "our DFT code", "energy_above_hull_meV_per_atom": 62, "magnetic_order": "none"}, "notes_on_the_results": {"notes": ["The remaining notes are on the crystal's structure and ground state.", "Another structure of this formula, one from Alexandria in space group R-3m, lies 56 meV per atom below the crystal."]}, "run_times": {"this_property": ["Our DFT code, r²SCAN+rVV10 single point with Bader charges (8 atoms, 192 k-points): 18 s on 4 vCPUs (Intel Xeon)."]}}